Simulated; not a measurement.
{"material": "LiAg2Ge", "space_group": "Fm-3m (225)", "method": "Plane-wave PAW DFT in our DFT code, on a perfect, fully ordered crystal, which may really be disordered, or stable only at another pressure or temperature. The main method, r²SCAN, relaxed it at 0 K within its space group, and searched its primitive cell for a lower electronic or magnetic state. Its Fermi surface is in r²SCAN, PBEsol, LAK (the meta-GGA of Lebeda, Aschebrock and Kümmel), HSE06 and r²SCAN with spin–orbit coupling, all from that structure and any moments, with no further search. Spin–orbit coupling is left out unless it's named. The interpolated bands were cut into sheets at a row of energies, for a thermal mean at 295 K, and Chambers's formula was summed over the electrons' semiclassical orbits on them, without magnetic breakdown. Except in any section on phonons, the scattering isn't calculated. Every state is assumed to have either the same mean free path λ or the same relaxation time, whose size then cancels from the weak-field Hall coefficient.", "definitions": "The Hall tensor R is that of E = (R B) × J, and is negative for electrons. Its mean is a third of its trace. The Hall density is 1/|eR|, from that mean, and counts the carriers only for a single round pocket. ρλ is the resistivity times an equal path, and its mean is that of the mean conductivity. The Hall mobility is the size of the mean R over the mean resistivity, so in an anisotropic metal it mixes directions. It's left out where the anisotropy is extreme, or puts it above the mobility for every choice of axes. The ballistic conductance is per area of the named plane. x lies along a, y in the plane of a and b, and z at right angles to both.", "tests": "Our tests, as shares of a Hall tensor's largest component (or of 0.5e-10 m³/C, if that is more), for assumed scattering: in the main method, finer meshes and sheets moved about 4,000 metals' tensors at 0 K by a median 0.3%, about one in 100 by over 10%, and the worst by 56%. Our own sum over the triangles stands in for the orbits where the usual sheets failed, where ρλ differs over tenfold between directions, or where the tensors at 0 and 295 K lie very far apart. In PBEsol, VASP with BoltzTraP2 repeated 131 cells of up to 8 atoms within a median 2.5% for equal paths and 5% for equal times, though a tenth were over about 20% off, and the worst 73%. The finer settings moved the mean transverse magnetoresistance at 100 T nm by a median 0.3% of itself and up to 20%, where it's over 0.001%. HSE06's k-mesh is twice as coarse as the others', and neither it nor the phonons' meshes were tested.", "lab_check": "Our Hall coefficients missed their lab check, which was fixed beforehand for equal paths. In 15 nonmagnetic compounds at room temperature, two of them silicides and none an aluminide, the main method's differed from the measured ones by a median 59%, with one sign wrong, and 5 of 14 elements' signs were wrong too. For equal times the compounds' differed by 57%, with no sign wrong. With the phonons' own scattering they differed by 39%, with no sign wrong, in the 14 that gave a value. Most of the measurements are of films or were read off figures, and three doubtful ones were left out. Other studies of three of our worst misses, which we looked for only afterwards, differ from those used by up to tenfold and lie nearer to ours, so these figures may overstate our errors up to twofold.", "series": ["Crystals in Fm-3m with 1 Ge, 1 Li and 2 X in the primitive cell: Hall coefficients", "Crystals in Fm-3m with 2 Ag, 1 Li and 1 X in the primitive cell: Hall coefficients"], "with_the_phonons'_scattering": {"method": "The linearised Boltzmann equation was solved at 295 K, at each functional's own 0 K lattice and without spin–orbit coupling, with harmonic phonons and their couplings from density-functional perturbation theory. It leaves out thermal expansion, anharmonicity, defects and all other scattering. The mean free path is ρλ over the resistivity, averaged over three axes.", "doubts": ["Some of these results are doubtful; see the notes after them."], "by_method": {"r²SCAN": {"Hall_coefficient_1e-10_m3_C": 1.19, "resistivity_uohm_cm": 13.3, "mean_free_path_nm": 8.86, "Hall_mobility_cm2_V_s": 9.0, "cell_lengths_A": [6.363, 6.363, 6.363]}, "PBEsol": {"Hall_coefficient_1e-10_m3_C": 1.2, "resistivity_uohm_cm": 11.4, "mean_free_path_nm": 10.2, "Hall_mobility_cm2_V_s": 11.0, "cell_lengths_A": [6.302, 6.302, 6.302]}, "RPBE": {"Hall_coefficient_1e-10_m3_C": 1.47, "resistivity_uohm_cm": 15.5, "mean_free_path_nm": 8.44, "Hall_mobility_cm2_V_s": 9.5, "cell_lengths_A": [6.524, 6.524, 6.524]}}, "the_resistivity's_lab_check": "This method missed its lab check. At room temperature the main method differed from the measured phonon-limited resistivities of 10 compounds by a factor of 1.6 on average (7 too low). Studies of one compound can differ by 70%. It differed from 16 less certain values, most of which include defects' resistance, by a factor of 1.9 on average (15 too low).", "notes_on_the_results": {"doubts": ["In r²SCAN the program warned that its phonons hadn't converged with their meshes."]}}, "Hall_coefficient_at_295_K_for_assumed_scattering_1e-10_m3_C": {"r²SCAN": {"equal_mean_free_paths": 2.08, "equal_relaxation_times": 1.92}, "PBEsol": {"equal_mean_free_paths": 2.11, "equal_relaxation_times": 1.72}, "LAK": {"equal_mean_free_paths": 2.07, "equal_relaxation_times": 2.03}, "HSE06": {"equal_mean_free_paths": 2.06, "equal_relaxation_times": 1.97}, "r²SCAN with spin–orbit coupling": {"equal_mean_free_paths": 2.09, "equal_relaxation_times": 1.94}}, "its_mean_for_equal_paths": {"sign": "All 5 methods with a value have it positive, though they share that assumption.", "range_across_methods_1e-10_m3_C": 0.05, "as_percent_of_their_mean_size": 2.4}, "from_that_mean": {"r²SCAN": {"sign": "as of holes", "Hall_density_1e22_per_cm3": 3.0, "Hall_density_per_atom": 0.482, "Hall_mobility_for_each_nm_of_path_cm2_V_s": 1.77}, "PBEsol": {"sign": "as of holes", "Hall_density_1e22_per_cm3": 2.96, "Hall_density_per_atom": 0.477, "Hall_mobility_for_each_nm_of_path_cm2_V_s": 1.75}, "LAK": {"sign": "as of holes", "Hall_density_1e22_per_cm3": 3.02, "Hall_density_per_atom": 0.486, "Hall_mobility_for_each_nm_of_path_cm2_V_s": 1.78}, "HSE06": {"sign": "as of holes", "Hall_density_1e22_per_cm3": 3.03, "Hall_density_per_atom": 0.488, "Hall_mobility_for_each_nm_of_path_cm2_V_s": 1.77}, "r²SCAN with spin–orbit coupling": {"sign": "as of holes", "Hall_density_1e22_per_cm3": 2.98, "Hall_density_per_atom": 0.48, "Hall_mobility_for_each_nm_of_path_cm2_V_s": 1.77}}, "by_band_in_r²SCAN_for_equal_paths": {"about": "The bands near the Fermi level, upwards in energy, but for those with next to no part. Two that a screw axis sticks together on a face of the zone count as one.", "bands": [{"percent_of_the_conductivity": 5.8, "part_of_the_mean_Hall_coefficient_1e-10_m3_C": 0.433}, {"percent_of_the_conductivity": 38.3, "part_of_the_mean_Hall_coefficient_1e-10_m3_C": 1.41}, {"percent_of_the_conductivity": 55.9, "part_of_the_mean_Hall_coefficient_1e-10_m3_C": 0.244}]}, "magnetoresistance": {"about": "The rise of the resistivity in a field, in % and to no finer than 0.001, for equal paths. It depends only on the field times the path. A mean is over fields and currents along x, y and z. These values have no lab check.", "transverse_mean": {"r²SCAN": {"100 T nm": 0.45, "1000 T nm": 20.0}, "PBEsol": {"100 T nm": 0.4, "1000 T nm": 20.0}, "LAK": {"100 T nm": 0.54, "1000 T nm": 21.0}, "HSE06": {"100 T nm": 0.51, "1000 T nm": 21.0}, "r²SCAN with spin–orbit coupling": {"100 T nm": 0.44, "1000 T nm": 20.0}}, "longitudinal_mean": {"r²SCAN": {"100 T nm": 0.43, "1000 T nm": 16.0}, "PBEsol": {"100 T nm": 0.37, "1000 T nm": 16.0}, "LAK": {"100 T nm": 0.56, "1000 T nm": 17.0}, "HSE06": {"100 T nm": 0.51, "1000 T nm": 17.0}, "r²SCAN with spin–orbit coupling": {"100 T nm": 0.4, "1000 T nm": 16.0}}}, "Fermi_surface": {"r²SCAN": {"rho_lambda_1e-16_ohm_m2": 11.8, "mean_speed_1e5_m_s": 10.9, "ballistic_conductance_1e15_S_m2": {"(001)": 0.638, "(110)": 0.633, "(111)": 0.639}}, "PBEsol": {"rho_lambda_1e-16_ohm_m2": 12.1, "mean_speed_1e5_m_s": 10.2, "ballistic_conductance_1e15_S_m2": {"(001)": 0.622, "(110)": 0.621, "(111)": 0.626}}, "LAK": {"rho_lambda_1e-16_ohm_m2": 11.6, "mean_speed_1e5_m_s": 11.1, "ballistic_conductance_1e15_S_m2": {"(001)": 0.652, "(110)": 0.642, "(111)": 0.65}}, "HSE06": {"rho_lambda_1e-16_ohm_m2": 11.7, "mean_speed_1e5_m_s": 12.3, "ballistic_conductance_1e15_S_m2": {"(001)": 0.647, "(110)": 0.639, "(111)": 0.646}}, "r²SCAN with spin–orbit coupling": {"rho_lambda_1e-16_ohm_m2": 11.8, "mean_speed_1e5_m_s": 10.9, "ballistic_conductance_1e15_S_m2": {"(001)": 0.637, "(110)": 0.632, "(111)": 0.64}}}, "at_0_K": {"Hall_coefficient_1e-10_m3_C": {"r²SCAN": {"equal_mean_free_paths": 2.08, "equal_relaxation_times": 1.92}}, "largest_change_of_a_component_with_finer_meshes_and_sheets_in_r²SCAN": {"equal_mean_free_paths": {"1e-10_m3_C": 0.002, "percent_of_the_largest_component": 0.1}, "equal_relaxation_times": {"1e-10_m3_C": 0.002, "percent_of_the_largest_component": 0.1}}}, "copper_calculated_likewise": {"Hall_coefficient_at_295_K_1e-10_m3_C": {"with_the_phonons'_scattering": {"r²SCAN": -0.399, "PBEsol": -0.389, "RPBE": -0.477}, "equal_mean_free_paths": {"r²SCAN": -0.357, "PBEsol": -0.358, "LAK": -0.35, "HSE06": -0.375}, "equal_relaxation_times": {"r²SCAN": -0.452, "PBEsol": -0.453, "LAK": -0.444, "HSE06": -0.472}}, "transverse_magnetoresistance_at_100_T_nm_percent": {"r²SCAN": 0.027, "PBEsol": 0.027, "LAK": 0.027, "HSE06": 0.028}}, "structure_in_r²SCAN": {"conventional_cell": {"lengths_A": [6.363, 6.363, 6.363], "angles_deg": [90.0, 90.0, 90.0]}, "primitive_vectors_A": [[0.0, 3.1815, 3.1815], [3.1815, 0.0, 3.1815], [3.1815, 3.1815, 0.0]], "fractional_sites": [["Li", 0.0, 0.0, 0.0], ["Ag", 0.25, 0.25, 0.25], ["Ag", 0.75, 0.75, 0.75], ["Ge", 0.5, 0.5, 0.5]]}, "run_times": ["r²SCAN relaxation of the crystal, with a search for lower electronic states, in our DFT code (4 atoms): 26 s on 32 vCPUs (Intel Xeon).", "r²SCAN Fermi sheets at 295 K, with their orbits in a magnetic field, in our DFT code (4 atoms): 64 s on 16 vCPUs (Intel Xeon).", "r²SCAN Fermi sheets at 0 K, with their orbits in a magnetic field, in our DFT code, 2 runs (4 atoms): 15 to 16 s each on 16 vCPUs (AMD EPYC, Intel Xeon).", "PBEsol Fermi sheets at 295 K, with their orbits in a magnetic field, in our DFT code (4 atoms): 43 s on 16 vCPUs (AMD EPYC 9755).", "LAK Fermi sheets at 295 K, with their orbits in a magnetic field, in our DFT code (4 atoms): 41 s on 16 vCPUs (AMD EPYC).", "HSE06 Fermi sheets at 295 K, with their orbits in a magnetic field, in our DFT code (4 atoms): 66 s on 16 vCPUs (Intel Xeon).", "r²SCAN with spin–orbit coupling Fermi sheets at 295 K, with their orbits in a magnetic field, in our DFT code (4 atoms): 73 s on 16 vCPUs (Intel Xeon).", "r²SCAN phonons and their Hall coefficient, in our DFT code (4 atoms): 211 s on 32 vCPUs (AMD EPYC).", "PBEsol relaxation of the crystal, with a search for lower electronic states, in our DFT code (4 atoms): 18 s on 32 vCPUs (Intel Xeon).", "PBEsol phonons and their Hall coefficient, in our DFT code (4 atoms): 463 s on 32 vCPUs (Intel Xeon).", "RPBE relaxation of the crystal, with a search for lower electronic states, in our DFT code (4 atoms): 21 s on 32 vCPUs (Intel Xeon).", "RPBE phonons and their Hall coefficient, in our DFT code (4 atoms): 143 s on 32 vCPUs (AMD EPYC)."]}